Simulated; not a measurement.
{"formula": "PdTeSe4", "space_group": "C2/m", "property": "Bader charges", "method": {"name": "r²SCAN+rVV10, with Bader's analysis of the density", "program": "our DFT code", "known_error": "In our tests on over 100 crystals, our DFT code's and VASP's mean charges of an element differed by 0.01 e in the median, and by about 0.3 e at most, in perchlorates, where our DFT code's match a calculation with all the electrons."}, "notes": ["Sites are numbered by element in the order of the structure's list, and are given only where an element's atoms differ by 0.05 e or more.", "A Bader charge is not an oxidation state: in a salt it's usually smaller, and in an alloy it also counts how the atoms share the space.", "Our own script averages the atoms' charges, and gives any maximum of the density on a bond between two like atoms of a non-metal or metalloid to those atoms.", "Electrons between the atoms, as in an electride, count as an atom's unless the density has a maximum there.", "The values leave out spin–orbit coupling."], "structure": {"cell": {"a": 11.629, "b": 3.756, "c": 8.367, "beta": 125.11}, "sites": [["Pd", "2a", 0, 0, 0], ["Te", "2d", 0, 0.5, 0.5], ["Se", "4i", 0.1527, 0, 0.8008], ["Se", "4i", 0.3529, 0, 0.7804]], "relaxed_in": "r²SCAN+rVV10", "starting_structure": "a calculated one from the Alexandria database"}, "values": {"mean_charges_e": {"Pd": 0.2, "Te": 0.45, "Se": -0.16}, "charges_of_unlike_sites_e": {"Se1": -0.21, "Se2": -0.11}, "mean_basin_volumes_Å3": {"Pd": 18.5, "Te": 29.7, "Se": 25.3}}, "ground_state": {"method": "r²SCAN+rVV10", "program": "our DFT code", "energy_above_hull_meV_per_atom": 57, "magnetic_order": "none"}, "run_times": {"this_property": ["Our DFT code, r²SCAN+rVV10 single point with Bader charges (6 atoms, 540 k-points): 12 s on 16 vCPUs (AMD EPYC)."]}}